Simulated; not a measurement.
{"material": "ZrO2 with Ge on 6.25% of the cation sites, as a (111) film at 0% biaxial strain", "series": ["Fluorite oxides with 2 Ge on cation sites, in a cell of 32 formula units, as a (111) film at 0% strain: the host changes", "ZrO2 with 2 X on cation sites, in a cell of 32 formula units, as a (111) film at 0% strain: the element X changes", "ZrO2 with n Ge on cation sites, in a cell of 32 formula units, as a (111) film at 0% strain: the number n changes", "ZrO2 with 2 Ge on cation sites, in a cell of 32 formula units, as a (111) film: the strain changes"], "method": "Plane-wave PAW DFT in our DFT code, with static nuclei, in a neutral periodic cell of 32 formula units, Zr30Ge2O64. Structures were searched with the learned potential PET-MAD, which also proposed the steps, and relaxed on r²SCAN+rVV10's forces at the k-point (¼, ¼, ¼). Values in r²SCAN, PBEsol and LDA are each relaxed again in that functional, on its own lattice, and HSE06's are single points on the r²SCAN+rVV10 structures. Energies, gaps and charges are taken on four k-points that include Γ, after a search for lower electronic states, which also tries spin in the main method, and in the others if the gap is narrow. A gap is between the last filled and the first empty level there, a defect's included. The smooth cutoff is centred at 570 eV, or 510 eV in HSE06. The film is a bulk cell with no surfaces, whose plane is held at this strain from the same composition's stress-free polar phase (positive is tensile). It can stretch and shear out of that plane. The polar phase's long axis is a, its polar and spacer layers alternate along b, and its polar axis is c. Space groups are those of the pure oxides. The starting state was tested for a plateau by relaxing its atoms further, towards 0.001 eV/Å, and then its cell if they moved, and any fall of over 0.5 meV per formula unit was kept. The reversed states and any minimum on a route weren't tested so. The cations are in one fixed quasi-random arrangement. Coordinations are Hoppe's effective ones, with their weighted bond lengths. The dopants' and vacancies' sites aren't searched again in the reversed state, so it can differ in energy. Uniform reversal is a climbing elastic band on which the rows of anions along c are held in step, as is the ions' net shift along a and b. The atoms are otherwise free. A barrier is its top over the starting state. That top wasn't tested for a second unstable direction, so a lower way may lie beside it. The polarisation is half the charge that a reversal moves along c, by Berry phases. Those phases, and the images' and the reversed state's energies, are at (¼, ¼, ¼). The steepest slope is the field along c at which the band's own path would run downhill throughout. Nothing is relaxed in a field, so it only estimates the intrinsic coercive field. Real films switch by nuclei and moving walls, at lower fields. The free path holds no atoms, and its barrier depends on the cell's size. It was searched with PET-MAD, on which its way between the saddles rests. The other methods have only the saddle that is highest in the main one.", "known_errors": ["The checks against measurements give mean differences, for r²SCAN+rVV10 unless another method is named. Our marks were set beforehand. A value's is in brackets, and changes between compositions or stresses have to be within 50% of their size, with 80% going the right way.", "The polarisation by the tetragonal route, against spontaneous ones inferred from Y-doped HfO2 films: 12% off on 3 values (mark 20%). This met our marks.", "That polarisation, against √3 times the remanent one of (111) HfO2 films with Ce, Y or Zr: 2.1 times as large on 5 values (mark 20%); the changes are 46% off; 2 of 2 go the right way. This missed our marks. A remanent value counts only the part of a film that is polar and switches.", "The steepest slope of a uniform reversal's energy against its polarisation, on the route where it's least, against the coercive fields along c of (111) HfO2 films with Ce, Y or Zr: 7.7 times as large on 5 values (mark 50%). This missed our marks. Films switch by nuclei and moving walls.", "Barriers have no measured values. Other dopants weren't checked, nor the effects of vacancies or strain.", "VASP's r²SCAN+rVV10 differs by 4% on 22 barriers (of 74 meV per formula unit on average).", "In undoped crystals, on 24 barriers (of 106 meV per formula unit on average), the differences from the RPA are 5% for r²SCAN+rVV10, 7% for r²SCAN, 5% for PBEsol, 9% for LDA and 12% for HSE06.", "The free path is searched twice, the second time harder, and the lower sound one is kept. ", "Our DFT code warns that the Berry phases' mesh is coarse, but 2×2×4 k-points changed 15 polarisations by 0.3% at most.", "Another quasi-random arrangement of the dopants changed 48 uniform barriers by 11% on average, and 37 meV per formula unit at most."], "doubts": ["Some of these results are doubtful; see the notes after them."], "starting_state": {"r²SCAN+rVV10": {"a_b_c_A": [5.305, 5.032, 5.061], "angles_deg": [90.2, 90.0, 90.0], "volume_per_cation_site_A3": 33.78, "by_element": {"Ge": {"coordination": 5.5, "bond_A": 1.913, "bader_charge_e": 2.52}, "Zr": {"coordination": 6.5, "bond_A": 2.134, "bader_charge_e": 2.69}, "O": {"coordination": 3.2, "bond_A": 2.114, "bader_charge_e": -1.34}}, "mean_anion_shifts_from_fluorite_A": {"tetragonal_along_a": 0.387, "polar_along_c": 0.236, "antipolar_along_c": 0.262}, "mean_stress_in_the_plane_GPa": -0.6}, "gap_eV": {"r²SCAN+rVV10": 4.32, "HSE06": 5.45}}, "uniform_reversal": {"by the tetragonal structure": {"motion": "The threefold oxygens go back through their fluorite sites, and the same layers end polar.", "barrier_meV_per_formula_unit": {"r²SCAN+rVV10": 19.2, "r²SCAN": 17.6, "PBEsol": 20.8, "LDA": 20.6, "HSE06": 17.3}, "polarisation_uC_per_cm2": {"r²SCAN+rVV10": 43.6, "r²SCAN": 40.6, "PBEsol": 45.2, "LDA": 48.1}, "steepest_slope_as_a_field_there_and_back_MV_per_cm": {"r²SCAN+rVV10": [9.4, 7.5], "r²SCAN": [8.3, 6.4], "PBEsol": [8.5, 7.2], "LDA": [11.7, 10.2]}, "reversed_state's_energy_meV_per_formula_unit": {"r²SCAN+rVV10": 10.2, "r²SCAN": 10.0, "PBEsol": 9.3, "LDA": 9.6}, "r²SCAN+rVV10": {"tetragonal_minimum": "yes", "note": "A structure on the way lies below both polar states, so they're only metastable against it.", "polarisation_normal_to_the_film_uC_per_cm2": 25.5, "anions'_mean_travel_against_the_cations_A": 0.473, "effective_charge_of_an_anion_over_that_travel_e": -1.94, "images": {"charge_switched_uC_per_cm2": [0.0, 5.7, 11.2, 15.8, 25.6, 34.1, 43.4, 52.8, 60.8, 67.4, 72.4, 80.9, 87.2], "energy_meV_per_formula_unit": [0.0, 3.8, 9.7, 11.5, 3.2, -9.9, -16.9, -8.4, 6.9, 16.8, 19.6, 14.2, 10.2], "largest_force_left_eV_per_A": 0.03}}, "top": {"r²SCAN+rVV10": {"a_b_c_A": [5.283, 5.066, 5.079], "angles_deg": [89.6, 90.0, 89.9], "volume_per_cation_site_A3": 33.98, "by_element": {"Ge": {"coordination": 4.2, "bond_A": 1.839, "bader_charge_e": 2.49}, "Zr": {"coordination": 6.2, "bond_A": 2.127, "bader_charge_e": 2.69}, "O": {"coordination": 3.0, "bond_A": 2.099, "bader_charge_e": -1.34}}, "mean_anion_shifts_from_fluorite_A": {"tetragonal_along_a": 0.357, "polar_along_c": -0.153, "antipolar_along_c": -0.146}, "mean_stress_in_the_plane_GPa": 0.2}, "gap_eV": {"r²SCAN+rVV10": 4.46, "HSE06": 5.59}}}, "with the layers changing roles": {"motion": "The spacer layers turn polar as the polar ones turn into spacers. Halfway is the Pbcn structure, or the tetragonal one where the antipolar shift vanishes.", "barrier_meV_per_formula_unit": {"r²SCAN+rVV10": 15.9, "r²SCAN": 15.1, "PBEsol": 18.2, "HSE06": 16.4}, "polarisation_uC_per_cm2": {"r²SCAN+rVV10": 43.4, "r²SCAN": 40.4, "PBEsol": 45.1, "LDA": 48.0}, "steepest_slope_as_a_field_there_and_back_MV_per_cm": {"r²SCAN+rVV10": [6.0, 6.0], "r²SCAN": [5.9, 5.9], "PBEsol": [6.4, 6.4], "LDA": [6.3, 6.3]}, "reversed_state's_energy_meV_per_formula_unit": {"r²SCAN+rVV10": 0.0, "r²SCAN": 0.0, "PBEsol": 0.0, "LDA": 0.0}, "antipolar_shift_near_halfway_A": {"r²SCAN+rVV10": 0.02, "r²SCAN": 0.01, "PBEsol": 0.02, "LDA": 0.01}, "r²SCAN+rVV10": {"polarisation_normal_to_the_film_uC_per_cm2": 25.4, "anions'_mean_travel_against_the_cations_A": 0.472, "effective_charge_of_an_anion_over_that_travel_e": -1.94, "images": {"charge_switched_uC_per_cm2": [0.0, 7.1, 14.3, 20.5, 29.6, 36.9, 43.5, 50.1, 57.1, 66.4, 72.6, 79.7, 86.8], "energy_meV_per_formula_unit": [0.0, 5.0, 13.5, 16.0, 10.4, 3.5, 1.4, 3.6, 10.4, 16.0, 13.4, 4.9, 0.0], "largest_force_left_eV_per_A": 0.06}}, "top": {"r²SCAN+rVV10": {"a_b_c_A": [5.281, 5.058, 5.063], "angles_deg": [89.9, 90.2, 90.0], "volume_per_cation_site_A3": 33.81, "by_element": {"Ge": {"coordination": 4.6, "bond_A": 1.864, "bader_charge_e": 2.51}, "Zr": {"coordination": 6.2, "bond_A": 2.125, "bader_charge_e": 2.69}, "O": {"coordination": 3.0, "bond_A": 2.101, "bader_charge_e": -1.34}}, "mean_anion_shifts_from_fluorite_A": {"tetragonal_along_a": 0.345, "polar_along_c": 0.119, "antipolar_along_c": 0.121}, "mean_stress_in_the_plane_GPa": -0.5}, "gap_eV": {"r²SCAN+rVV10": 4.56, "HSE06": 5.69}}}, "across the cation planes": {"motion": "The threefold oxygens go on through a plane of cations, by the Pbcm structure. That moves charge the opposite way to the other two routes.", "barrier_meV_per_formula_unit": {"r²SCAN+rVV10": 150.6, "r²SCAN": 168.2, "PBEsol": 149.1, "LDA": 142.4, "HSE06": 190.6}, "polarisation_uC_per_cm2": {"r²SCAN+rVV10": 77.0, "r²SCAN": 79.1, "PBEsol": 75.9, "LDA": 75.2}, "steepest_slope_as_a_field_there_and_back_MV_per_cm": {"r²SCAN+rVV10": [16.4, 18.1], "r²SCAN": [17.3, 19.1], "PBEsol": [16.4, 17.5], "LDA": [16.4, 17.7]}, "reversed_state's_energy_meV_per_formula_unit": {"r²SCAN+rVV10": 0.2, "r²SCAN": 0.2, "PBEsol": 0.3, "LDA": 0.4}, "r²SCAN+rVV10": {"polarisation_normal_to_the_film_uC_per_cm2": 45.0, "anions'_mean_travel_against_the_cations_A": 0.798, "effective_charge_of_an_anion_over_that_travel_e": -2.03, "images": {"charge_switched_uC_per_cm2": [0.0, 8.7, 20.0, 35.2, 54.5, 76.7, 99.0, 117.5, 133.4, 145.1, 154.0], "energy_meV_per_formula_unit": [0.0, 8.5, 41.3, 86.9, 127.6, 150.3, 130.3, 95.0, 43.6, 8.8, 0.2], "largest_force_left_eV_per_A": 0.04}}, "top": {"r²SCAN+rVV10": {"a_b_c_A": [5.29, 4.989, 5.014], "angles_deg": [91.2, 90.7, 90.7], "volume_per_cation_site_A3": 33.06, "by_element": {"Ge": {"coordination": 5.6, "bond_A": 1.949, "bader_charge_e": 2.47}, "Zr": {"coordination": 6.2, "bond_A": 2.133, "bader_charge_e": 2.68}, "O": {"coordination": 3.0, "bond_A": 2.104, "bader_charge_e": -1.33}}, "mean_anion_shifts_from_fluorite_A": {"tetragonal_along_a": 0.363, "polar_along_c": 0.626, "antipolar_along_c": 0.626}, "mean_stress_in_the_plane_GPa": 3.2}, "gap_eV": {"r²SCAN+rVV10": 4.01, "HSE06": 5.11}}}}, "easiest_uniform_route": {"r²SCAN+rVV10": "with the layers changing roles", "r²SCAN": "with the layers changing roles", "PBEsol": "with the layers changing roles", "HSE06": "with the layers changing roles or by the tetragonal structure (within 2 meV)"}, "lowest_free_path_found": {"search": "PET-MAD relaxed 14 paths, towards 3 reversed states. The one that was kept, by its r²SCAN+rVV10 top, began as the route with the layers changing roles, taken as a moving front. It has 4 high summits in PET-MAD, of which r²SCAN+rVV10 refined 2.", "barrier_meV_per_formula_unit": {"r²SCAN+rVV10": 6.2, "r²SCAN": 5.9, "PBEsol": 9.2, "LDA": 7.1, "HSE06": 5.9}, "PET-MAD": {"deepest_well_on_the_way_under_both_polar_states_meV_per_formula_unit": 12}, "r²SCAN+rVV10": {"barrier_eV_per_cell": 0.2, "barrier_over_the_lowest_uniform_one": 0.39, "rows_of_oxygen_at_the_top": {"under a fifth of the way": 8, "on their way": 7, "over four fifths of the way": 1}}, "top": {"r²SCAN+rVV10": {"a_b_c_A": [5.282, 5.056, 5.075], "angles_deg": [89.8, 90.1, 90.0], "volume_per_cation_site_A3": 33.88, "by_element": {"Ge": {"coordination": 4.7, "bond_A": 1.85, "bader_charge_e": 2.51}, "Zr": {"coordination": 6.2, "bond_A": 2.128, "bader_charge_e": 2.69}, "O": {"coordination": 3.0, "bond_A": 2.1, "bader_charge_e": -1.34}}, "mean_anion_shifts_from_fluorite_A": {"tetragonal_along_a": 0.351, "polar_along_c": 0.135, "antipolar_along_c": 0.135}, "mean_stress_in_the_plane_GPa": -0.2}, "gap_eV": {"r²SCAN+rVV10": 4.45, "HSE06": 5.59}}}, "changes": {"from": "ZrO2 with Ge on 6.25% of the cation sites, stress-free", "the barrier to uniform reversal by the tetragonal structure, in meV per formula unit": {"r²SCAN+rVV10": 0.0, "r²SCAN": 0.3, "PBEsol": 0.0, "LDA": -1.4, "HSE06": 0.4, "methods_agree_on_the_sign": "too close to tell", "note": "The other case's record lists a doubt on this."}, "the barrier to uniform reversal with the layers changing roles, in meV per formula unit": {"r²SCAN+rVV10": 1.5, "PBEsol": 1.8, "HSE06": 1.3, "methods_agree_on_the_sign": "too close to tell among these, but there is no value in r²SCAN", "note": "The other case's record lists a doubt on this."}, "the barrier to uniform reversal across the cation planes, in meV per formula unit": {"r²SCAN+rVV10": 7.3, "r²SCAN": 7.4, "PBEsol": 5.9, "LDA": 7.5, "HSE06": 7.0, "methods_agree_on_the_sign": "yes"}, "the barrier on the lowest free path found, in meV per formula unit": {"r²SCAN+rVV10": 1.4, "r²SCAN": 1.3, "PBEsol": 1.5, "LDA": 1.6, "HSE06": 1.2, "methods_agree_on_the_sign": "too close to tell", "note": "The other case's record lists a doubt on this."}, "the polarisation that reverses by the tetragonal structure, in μC/cm²": {"r²SCAN+rVV10": 0.0, "r²SCAN": -0.1, "PBEsol": -0.1, "LDA": 0.1, "methods_agree_on_the_sign": "too close to tell"}, "the polarisation that reverses across the cation planes, in μC/cm²": {"r²SCAN+rVV10": 0.0, "r²SCAN": 0.1, "PBEsol": 0.1, "LDA": 0.0, "methods_agree_on_the_sign": "too close to tell"}}, "r²SCAN+rVV10_structure_at_the_top_with_the_layers_changing_roles": {"cell_A": [[10.562, 0.032, -0.011], [-0.03, 10.116, -0.011], [-0.03, 0.032, 10.126]], "fractional_positions": {"Ge": "0.0176 0.9905 0.0070; 0.2343 0.4985 0.2633", "Zr": "0.0101 0.0074 0.5069; 0.9937 0.2356 0.2455; 0.9872 0.2444 0.7620; 0.0124 0.5005 0.0099; 0.0041 0.5032 0.5084; 0.9921 0.7498 0.2619; 0.9919 0.7524 0.7635; 0.2433 0.0069 0.2577; 0.2386 0.0005 0.7623; 0.2616 0.2621 0.0226; 0.2587 0.2450 0.5074; 0.2359 0.5034 0.7553; 0.2641 0.7448 0.0101; 0.2552 0.7378 0.4977; 0.4993 0.0066 0.0097; 0.5052 0.0044 0.5063; 0.5046 0.2535 0.2633; 0.4848 0.2499 0.7575; 0.5109 0.5110 0.0067; 0.5090 0.5001 0.5069; 0.5001 0.7490 0.2595; 0.4839 0.7461 0.7510; 0.7441 0.9977 0.2545; 0.7363 0.0079 0.7568; 0.7503 0.2507 0.0030; 0.7631 0.2426 0.5035; 0.7510 0.5002 0.2552; 0.7448 0.5081 0.7571; 0.7536 0.7549 0.0056; 0.7574 0.7465 0.5094", "O": "0.1530 0.1367 0.1369; 0.1084 0.1380 0.3855; 0.1451 0.1369 0.6391; 0.0791 0.1116 0.8902; 0.0962 0.3841 0.1569; 0.1774 0.4010 0.4030; 0.0831 0.3904 0.6558; 0.1592 0.3806 0.9020; 0.1685 0.6200 0.1445; 0.0997 0.6348 0.3868; 0.1427 0.6371 0.6349; 0.1044 0.6311 0.8881; 0.0819 0.8910 0.1446; 0.1594 0.8868 0.3988; 0.0791 0.8960 0.6595; 0.1594 0.8824 0.9077; 0.4024 0.1375 0.1365; 0.3563 0.1085 0.3878; 0.3931 0.1139 0.6372; 0.3385 0.1231 0.8908; 0.3397 0.3920 0.1677; 0.4239 0.3441 0.4202; 0.3317 0.3596 0.6584; 0.4134 0.3635 0.9118; 0.4167 0.6456 0.1168; 0.3456 0.6015 0.3646; 0.3912 0.6147 0.6243; 0.3526 0.6166 0.8791; 0.3407 0.8788 0.1476; 0.4119 0.8494 0.4097; 0.3255 0.8553 0.6536; 0.4092 0.8663 0.8982; 0.6533 0.1316 0.1343; 0.6091 0.1274 0.3822; 0.6422 0.1370 0.6306; 0.5904 0.1388 0.8866; 0.5940 0.3887 0.1514; 0.6661 0.3836 0.4010; 0.5832 0.3950 0.6616; 0.6641 0.3997 0.9065; 0.6585 0.6295 0.1327; 0.6044 0.6270 0.3819; 0.6435 0.6346 0.6326; 0.6028 0.6433 0.8823; 0.5880 0.8906 0.1530; 0.6592 0.8845 0.4033; 0.5801 0.8921 0.6571; 0.6616 0.9013 0.9107; 0.9106 0.0938 0.1147; 0.8593 0.1156 0.3748; 0.8946 0.1169 0.6286; 0.8335 0.1419 0.8652; 0.8425 0.3481 0.1561; 0.9215 0.3567 0.4013; 0.8345 0.3632 0.6509; 0.9103 0.3726 0.9023; 0.9094 0.6071 0.1416; 0.8529 0.6162 0.3874; 0.8965 0.6192 0.6371; 0.8537 0.6312 0.8844; 0.8308 0.8435 0.1676; 0.9119 0.8621 0.4094; 0.8301 0.8582 0.6631; 0.9147 0.8811 0.9148"}}, "notes_on_the_results": {"doubts": ["In PET-MAD the free path passes through a structure 12 meV per formula unit below both polar states. The barrier that is given counts from the start, and the climb out of that structure is larger."]}, "run_times": ["tighter r²SCAN+rVV10 relaxations of the phases in our DFT code, 6 runs (96 atoms): 49 to 180 s each on 8 vCPUs (AMD EPYC, Intel Xeon).", "one route's r²SCAN+rVV10 relaxations and elastic bands in our DFT code, with starts and steps from PET-MAD, 3 runs (96 atoms): 716 to 2,517 s each on 8 vCPUs (AMD EPYC, Intel Xeon).", "a search for paths with PET-MAD, and its r²SCAN+rVV10 saddles in our DFT code, 2 runs (96 atoms): 794 to 1,018 s each on 16 vCPUs (AMD EPYC).", "r²SCAN+rVV10 single points in our DFT code, with a search for lower electronic states and Bader charges (96 atoms): 3,599 s on 8 vCPUs (Intel Xeon).", "the phases, bands and saddle relaxed again in r²SCAN, in our DFT code, with steps from PET-MAD (96 atoms): 2,102 s on 8 vCPUs (Intel Xeon).", "tighter r²SCAN relaxations of the phases in our DFT code (96 atoms): 233 s on 8 vCPUs (Intel Xeon).", "r²SCAN single points in our DFT code, with a search for lower electronic states (96 atoms): 544 s on 8 vCPUs (Intel Xeon).", "the phases, bands and saddle relaxed again in PBEsol, in our DFT code, with steps from PET-MAD (96 atoms): 1,824 s on 8 vCPUs (Intel Xeon).", "tighter PBEsol relaxations of the phases in our DFT code (96 atoms): 260 s on 8 vCPUs (Intel Xeon).", "PBEsol single points in our DFT code, with a search for lower electronic states (96 atoms): 310 s on 8 vCPUs (Intel Xeon).", "the phases, bands and saddle relaxed again in LDA, in our DFT code, with steps from PET-MAD (96 atoms): 2,177 s on 8 vCPUs (Intel Xeon).", "tighter LDA relaxations of the phases in our DFT code (96 atoms): 110 s on 8 vCPUs (AMD EPYC).", "LDA single points in our DFT code, with a search for lower electronic states (96 atoms): 197 s on 8 vCPUs (Intel Xeon).", "HSE06 single points in our DFT code, with a search for lower electronic states (96 atoms): 3,687 s on 16 vCPUs (AMD EPYC 9755).", "r²SCAN+rVV10 single points in our DFT code, with a search for lower electronic states and Berry phases (96 atoms): 4,750 s on 8 vCPUs (Intel Xeon).", "r²SCAN single points in our DFT code, with a search for lower electronic states and Berry phases (96 atoms): 3,896 s on 8 vCPUs (Intel Xeon).", "PBEsol single points in our DFT code, with a search for lower electronic states and Berry phases (96 atoms): 373 s on 8 vCPUs (AMD EPYC).", "LDA single points in our DFT code, with a search for lower electronic states and Berry phases (96 atoms): 666 s on 8 vCPUs (Intel Xeon)."]}